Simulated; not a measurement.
{"formula": "Li5La5Si4N12", "space_group": "P-4b2", "property": "electric field gradients and quadrupole couplings", "method": {"name": "r²SCAN", "program": "dft", "known_error": "In our tests on 74 crystals, 83 quadrupole couplings of various elements lay typically 10% from the measured ones, and within 25% four times in five, though small ones can be far off."}, "notes": ["The gradients are for atoms at rest. Vzz is the tensor's principal value of largest size. A coupling is the size of eQVzz/h, for the isotope's tabulated quadrupole moment Q (Stone, IAEA, INDC(NDS)-0833, 2021). A site's number counts its element's sites in the structure's order.", "The remaining notes are on the crystal's structure and ground state.", "The gap in r²SCAN is typically 20 to 30% too narrow, by our tests."], "caution": "Some of these results are doubtful; see the notes after them.", "values": {"sites": {"Li1": {"Vzz_1e21_V_per_m2": 0.29, "asymmetry": 0.85, "isotope": "7Li", "quadrupole_coupling_size_MHz": 0.28, "highest_NQR_line_MHz": 0.156}, "Li2": {"Vzz_1e21_V_per_m2": 0.3, "asymmetry": 0.8, "isotope": "7Li", "quadrupole_coupling_size_MHz": 0.287, "highest_NQR_line_MHz": 0.158}, "La1": {"Vzz_1e21_V_per_m2": 4.68, "asymmetry": 0.66, "isotope": "139La", "quadrupole_coupling_size_MHz": 23.3, "highest_NQR_line_MHz": 4.77}, "La2": {"Vzz_1e21_V_per_m2": -14.6, "asymmetry": 0.55, "isotope": "139La", "quadrupole_coupling_size_MHz": 72.9, "highest_NQR_line_MHz": 15.1}, "Si": {"Vzz_1e21_V_per_m2": -2.03, "asymmetry": 0.43}, "N1": {"Vzz_1e21_V_per_m2": 2.02, "asymmetry": 0.73, "Vzz_axis": "at 23° to its shortest bond (to Si)", "isotope": "14N", "quadrupole_coupling_size_MHz": 1.0, "highest_NQR_line_MHz": 0.933}, "N2": {"Vzz_1e21_V_per_m2": 1.73, "asymmetry": 0.36, "Vzz_axis": "at 13° to its shortest bond (to Si)", "isotope": "14N", "quadrupole_coupling_size_MHz": 0.854, "highest_NQR_line_MHz": 0.717}, "N3": {"Vzz_1e21_V_per_m2": 0.85, "asymmetry": 0.3, "Vzz_axis": "at 47° to its shortest bond (to Si)", "isotope": "14N", "quadrupole_coupling_size_MHz": 0.418, "highest_NQR_line_MHz": 0.344}, "N4": {"Vzz_1e21_V_per_m2": -1.17, "asymmetry": 0.29, "Vzz_axis": "at 49° to its shortest bond (to Si)", "isotope": "14N", "quadrupole_coupling_size_MHz": 0.579, "highest_NQR_line_MHz": 0.477}}}, "structure": {"cell": {"a": 11.043, "c": 5.586}, "sites": [["Li", "2c", 0, 0.5, 0], ["Li", "8i", 0.1153, 0.293, 0.1443], ["La", "2d", 0, 0.5, 0.5], ["La", "8i", 0.1178, 0.8773, 0.2672], ["Si", "8i", 0.1105, 0.7323, 0.7628], ["N", "4g", 0.2128, 0.7128, 0], ["N", "4h", 0.1722, 0.6722, 0.5], ["N", "8i", 0.0301, 0.3325, 0.8051], ["N", "8i", 0.1062, 0.8909, 0.734]], "relaxed_in": "r²SCAN", "starting_structure": "a calculated one from the Materials Project"}, "ground_state": {"method": "r²SCAN", "program": "dft", "energy_above_hull_meV_per_atom": 0, "magnetic_order": "none"}, "notes_on_the_results": {"notes": ["By Löwdin's projections, N1's p orbital along the axis of Vzz holds 1.43 electrons, and the two across it 1.56 each on average; N2's p orbital along the axis of Vzz holds 1.43 electrons, and the two across it 1.53 each on average; N4's p orbital along the axis of Vzz holds 1.48 electrons, and the two across it 1.45 each on average. These counts move charge from anions to cations, so they compare only between sites with like neighbours, and to about 0.03 electron. In our tests an imbalance of under 0.2 electron followed the gradient poorly.", "Where the asymmetry is near 1, Vzz's sign and axis say little."]}, "run_times": {"this_property": ["r²SCAN single point with electric field gradients (52 atoms, 72 k-points): 30 s on 16 vCPUs (AMD EPYC).", "r²SCAN single point (52 atoms, 72 k-points): 43 s on 16 vCPUs (AMD EPYC).", "Together these used 19 vCPU-minutes."]}}